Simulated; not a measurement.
{"series": "Capture at the levels of Cr_Mg in rock-salt MgO", "what_changes": "the charge", "about": "These values are gathered from the members' own records, and the series may have further members that aren't given here. A pair of members is compared in the methods that have both. The methods disagree on it if two put it in opposite orders, each by more than any stated margin, and it's otherwise too close to tell if one is within that margin. Signs are counted likewise. A percentage is null where the mean size is within the margin. Agreement between methods doesn't show that they're right.", "quantities": [{"quantity": "the level above the valence band, in eV", "methods_and_checks": ["DFT, in supercells of 120 to 224 sites, with the screened hybrid HSE06, r²SCAN with 1/ε∞ of exact exchange (DD-r²SCAN), the middle-range hybrid HISS and plain r²SCAN. Each has its own band edges and its own curves, along the line between the two charges' minima. A small v is a vacancy. HSE06's levels passed their lab check, missing 55 measured ones, mostly in Si, Ge and GaN, by 0.13 eV on average (10% of the gap), while HISS's and r²SCAN's failed it. HSE06's differences within a host missed by 0.14 eV, nearly their own mean size, its only three in oxides were about 0.4 eV too shallow, and no gate oxide or silicon nitride was checked."], "members": [{"member": "(+2/+1)", "HSE06": 0.58, "DD-r²SCAN": 1.06, "HISS": 0.76}, {"member": "(+1/0)", "HSE06": 4.47, "DD-r²SCAN": 5.44, "HISS": 4.89, "r²SCAN": 4.05}]}, {"quantity": "the mean of the two charges' relaxation energies, in eV", "methods_and_checks": ["DFT, in supercells of 120 to 224 sites, with the screened hybrid HSE06, r²SCAN with 1/ε∞ of exact exchange (DD-r²SCAN), the middle-range hybrid HISS and plain r²SCAN. Each has its own band edges and its own curves, along the line between the two charges' minima. A small v is a vacancy. These missed their lab check: 20 in HSE06, mostly in GaN, were too large by 0.17 eV on average (53% of their mean), as an offset and not a factor, though changes within a host were good to 28%."], "members": [{"member": "(+2/+1)", "note": "r²SCAN's rests on an extended curve.", "HSE06": 1.19, "DD-r²SCAN": 1.3, "HISS": 1.3, "r²SCAN": 1.08}, {"member": "(+1/0)", "HSE06": 1.69, "DD-r²SCAN": 1.79, "HISS": 1.81, "r²SCAN": 1.56}], "agreement": {"margin": 0.03, "all methods": {"on_each_member's_sign": {"disagree": 0}, "on_each_pair's_order": {"disagree": 0}}, "DD-r²SCAN against HSE06": {"on_each_member's_sign": {"disagree": 0}, "on_each_pair's_order": {"disagree": 0}, "mean_difference": 0.105, "mean_absolute_difference_as_percent_of_the_mean_size": 7.3}, "HISS against HSE06": {"on_each_member's_sign": {"disagree": 0}, "on_each_pair's_order": {"disagree": 0}, "mean_difference": 0.115, "mean_absolute_difference_as_percent_of_the_mean_size": 8.0}, "r²SCAN against HSE06": {"on_each_member's_sign": {"disagree": 0}, "on_each_pair's_order": {"disagree": 0}, "mean_difference": -0.12, "mean_absolute_difference_as_percent_of_the_mean_size": 8.3, "mean_absolute_difference_in_changes_between_members_as_percent_of_their_mean_size": 4.0}}}, {"quantity": "the classical barrier to capturing a hole, in eV, where the level is in the gap and the curves give one under 2.5", "methods_and_checks": ["DFT, in supercells of 120 to 224 sites, with the screened hybrid HSE06, r²SCAN with 1/ε∞ of exact exchange (DD-r²SCAN), the middle-range hybrid HISS and plain r²SCAN. Each has its own band edges and its own curves, along the line between the two charges' minima. A small v is a vacancy. These missed their lab check: half of 16 in HSE06 were 0.12 to 2.3 eV where the measured activation energy is under 0.09, so a high one doesn't show that the real capture is slow."], "members": [{"member": "(+2/+1)", "note": "DD-r²SCAN's, HISS's and r²SCAN's rest on an extended curve.", "HSE06": 0.08, "DD-r²SCAN": 0.01, "HISS": 0.06}, {"member": "(+1/0)"}]}]}